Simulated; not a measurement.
{"material": "amorphous SiO₂/largely crystalline HfO₂ with an oxide layer of 75% Ce and 25% Ta", "family": "dipole layers between amorphous silica and largely crystalline hafnia", "design": {"dopant": "Ce", "codopant": "Ta", "share": 25}, "added_cations_1e14_per_cm2": {"Ce": 5.44, "Ta": 1.81}, "method": "Learned potentials made this structure. NEP89 quenched the two films, and PET-MAD relaxed them, and then, with every mass set to 25 u, melted the middle of the stack at 5000 K, held it at 3200 K for 4.5 ps, cooled it to 1400 K in 9 ps and then to 100 K, and relaxed it. r²SCAN at 500 eV (PAW, Γ point, dipole correction) then relaxed it for up to 12 steps, towards 0.12 eV/Å. Atoms tagged 0 stayed where the potentials put them, and those tagged 2 moved as one body. The undoped stacks' and crystalline oxides' values were calculated beforehand in the DFT code, with the same PAW files. A threshold shift is the vacuum step of a blank, which is the same stack with a layer of HfO₂, less this stack's.", "check_against_measurements": "This method missed its check: for six elements, differences between mean shifts were 0.32 V off, where 0.25 was allowed and predicting no change gives 0.44. That supports a large change's direction, and not its size. The other quantities are unchecked. No measured shift was compared for Ce.", "limits": "There is no silicon channel, gate metal or fixed charge, and the layer was put at the interface by hand. The potentials have no explicit long-range electrostatics. PET-MAD's energies favour large dipoles more than r²SCAN's do, so it probably exaggerates differences between layers. The slab's free faces can set its gap. The melt's height is fixed by an assumed volume for each oxide, which the added thickness mostly repeats.", "note": "This is one small glass. Its step scatters from glass to glass by 0.6 to 1.2 V, depending on the layer, so only the mean of many is a prediction. A state's shares are as the DFT code divides it among the atoms, and another division would give other shares.", "zero_of_the_shifts": "The blank only adds HfO₂ to HfO₂, which should shift nothing, yet its vacuum step lies 0.26 ± 0.05 V from that of the stack with no layer, for an unknown cause. So the zero of these shifts is unsure by about that much, and those from the blank were mostly more negative than the measured ones.", "threshold_shift_of_all_cells_V": {"mean": -0.373, "standard_error": 0.055, "cells": 120, "mean_from_the_stack_with_no_layer": -0.098}, "r2SCAN": {"vacuum_step_hafnia_less_silica_eV": -1.61, "slab_gap_eV": 1.622, "highest_filled_state_shares": {"O": 0.94, "Si": 0.0, "Hf": 0.06, "Ce": 0.0, "Ta": 0.0}, "lowest_empty_state_shares": {"O": 0.04, "Si": 0.0, "Hf": 0.0, "Ce": 0.96, "Ta": 0.0}, "threshold_shift_V": 0.612, "largest_force_left_eV_per_angstrom": 0.529, "dopants": {"Ce": {"effective_coordination_number": 5.0, "oxygen_bond_angstrom": 2.242, "share_of_its_oxygens_on_Si": 0.5, "share_of_its_oxygens_on_Hf": 0.27}, "Ta": {"effective_coordination_number": 4.97, "oxygen_bond_angstrom": 1.939, "share_of_its_oxygens_on_Si": 0.18, "share_of_its_oxygens_on_Hf": 0.73}}, "Si_O_Si_bridges": 40, "oxygens_on_one_Si": 16, "O_O_bonds": 0}, "structure_from_the_learned_potentials": {"cell_angstrom": [10.5, 10.5, 30.0], "elements": "O O Si Si Si Si O Si O O O Si O O O O O O O O Si Si Si Si O O O O O O O Si O O O O O O Si O Si O O O Si Si Si Si O O Si Si Si O O O Si O O O O O O Si Si Si O O O O O O Hf O O O Hf O Hf O O Hf Hf O Hf O O O O Hf O Hf Hf O O O O O O O O O O O O O O O O Hf O O Hf Hf O Hf O O O O Hf Hf Hf O Hf Hf Hf Hf O O O O O O Hf O O O O Hf Hf O O Hf O O O O Ce O Ce Ce Ta Ce O O Ta O O O O O O Ce O O O Ce O", "tags": "0100001111100111010100100100001000100110110110111110111110110001001100001121112222212221222111221122212121111112122221121212122112112221121121211111111111111111111111111", "positions_angstrom": [[1.488, 1.186, 7.201], [3.397, 1.497, 9.938], [5.208, 3.607, 6.545], [2.001, 6.512, 8.766], [0.108, 1.765, 7.895], [2.524, 10.424, 6.975], [8.643, 2.968, 11.619], [9.061, 9.983, 12.888], [4.436, 7.415, 11.978], [1.591, 0.133, 11.252], [2.955, 5.175, 12.24], [10.142, 4.735, 8.195], [2.964, 9.984, 8.493], [8.836, 9.698, 11.301], [4.394, 9.663, 10.634], [1.556, 0.561, 18.347], [0.076, 7.246, 5.401], [1.84, 7.623, 13.906], [6.92, 10.474, 6.413], [5.779, 9.558, 12.818], [5.449, 0.636, 6.747], [6.545, 5.991, 6.686], [0.435, 3.557, 15.006], [3.738, 6.014, 6.41], [5.057, 3.62, 8.161], [6.728, 3.942, 10.212], [7.717, 6.801, 5.93], [5.443, 2.107, 6.068], [2.614, 6.814, 5.577], [1.752, 9.341, 6.043], [2.251, 7.237, 10.173], [5.653, 4.68, 9.224], [9.348, 0.839, 7.386], [1.266, 7.563, 7.769], [6.658, 8.36, 10.596], [9.539, 5.99, 7.374], [3.376, 6.123, 7.994], [3.166, 9.94, 14.151], [8.243, 4.255, 10.707], [9.103, 8.836, 6.516], [5.379, 8.687, 11.54], [0.555, 1.721, 9.456], [10.342, 3.314, 7.415], [6.807, 0.528, 10.543], [1.711, 4.168, 12.382], [9.23, 7.217, 6.33], [1.823, 1.543, 10.505], [2.883, 1.481, 17.934], [4.65, 5.337, 10.301], [9.15, 4.37, 9.402], [8.487, 2.677, 13.208], [4.172, 0.146, 9.372], [4.395, 5.762, 11.838], [5.513, 0.991, 14.515], [8.403, 5.594, 11.613], [10.367, 7.471, 11.561], [9.772, 6.181, 12.304], [7.96, 9.428, 8.61], [1.722, 2.875, 11.433], [8.277, 9.1, 14.025], [6.523, 4.466, 6.119], [3.907, 4.44, 5.982], [3.986, 0.092, 6.227], [7.608, 9.655, 10.204], [1.427, 7.761, 6.153], [8.323, 10.082, 7.184], [9.316, 9.836, 16.626], [0.352, 4.973, 12.16], [5.176, 6.732, 6.219], [1.083, 5.178, 8.806], [6.45, 5.825, 8.337], [5.37, 0.556, 8.366], [7.573, 1.1, 20.244], [2.228, 7.499, 19.603], [7.471, 4.112, 22.777], [3.438, 0.908, 16.545], [5.335, 9.419, 19.202], [9.16, 5.43, 20.944], [7.472, 7.893, 24.156], [0.476, 6.646, 22.574], [3.971, 4.118, 22.786], [5.722, 5.228, 23.06], [3.969, 7.896, 24.161], [5.836, 5.629, 20.934], [5.722, 10.484, 23.068], [0.471, 4.117, 22.786], [9.221, 1.347, 24.548], [6.417, 2.709, 20.246], [2.22, 1.352, 24.556], [3.971, 2.648, 24.18], [5.721, 1.349, 24.546], [0.358, 6.926, 20.37], [6.241, 6.631, 17.262], [2.156, 0.004, 20.965], [2.221, 9.044, 24.592], [2.221, 3.796, 24.599], [0.684, 2.151, 15.778], [0.724, 2.702, 20.209], [9.218, 3.792, 24.598], [0.474, 9.371, 22.776], [3.964, 1.398, 22.593], [4.69, 6.213, 18.396], [2.22, 6.601, 24.539], [4.698, 3.55, 15.294], [7.47, 1.394, 22.591], [9.17, 0.143, 21.076], [3.612, 3.822, 20.058], [2.406, 3.011, 17.842], [3.908, 9.093, 17.858], [9.647, 1.483, 17.003], [6.836, 7.872, 18.979], [3.959, 6.647, 22.575], [8.743, 8.94, 18.438], [0.473, 7.894, 24.161], [5.723, 9.04, 24.588], [2.221, 10.49, 23.073], [7.471, 9.367, 22.769], [1.583, 8.319, 16.487], [4.029, 2.127, 12.693], [3.969, 9.371, 22.776], [1.984, 8.986, 18.288], [0.471, 2.647, 24.18], [4.572, 2.227, 20.642], [9.222, 6.597, 24.528], [0.484, 0.77, 20.349], [9.221, 5.228, 23.06], [2.221, 5.234, 23.065], [3.971, 6.39, 20.271], [5.78, 0.225, 20.861], [5.724, 3.794, 24.598], [1.726, 3.657, 13.968], [7.312, 5.128, 16.101], [5.719, 6.6, 24.526], [0.473, 1.399, 22.593], [7.471, 2.645, 24.176], [2.006, 5.499, 20.912], [9.361, 0.838, 18.879], [9.22, 9.037, 24.586], [0.16, 4.878, 15.888], [9.234, 5.16, 17.331], [9.223, 10.484, 23.069], [6.197, 8.542, 16.467], [7.469, 6.64, 22.572], [1.679, 4.086, 19.364], [5.091, 6.296, 15.477], [4.078, 1.158, 19.028], [0.157, 8.872, 19.241], [7.117, 10.363, 18.664], [5.871, 1.293, 12.343], [7.05, 3.238, 13.685], [3.505, 8.298, 15.158], [10.246, 8.078, 15.099], [7.577, 6.341, 20.384], [7.036, 10.271, 15.507], [9.64, 3.314, 14.07], [9.375, 3.286, 17.767], [5.936, 4.701, 14.721], [5.473, 5.249, 12.923], [8.88, 7.794, 20.314], [7.615, 5.498, 18.688], [8.981, 7.306, 17.168], [4.704, 8.175, 20.506], [8.412, 1.011, 13.234], [3.371, 1.73, 14.633], [0.272, 5.594, 18.807], [0.077, 9.688, 13.364], [7.937, 1.548, 16.076], [1.668, 8.577, 11.833], [9.493, 6.542, 13.861]]}, "structure_after_r2SCAN": {"cell_angstrom": [10.5, 10.5, 30.0], "elements": "O O Si Si Si Si O Si O O O Si O O O O O O O O Si Si Si Si O O O O O O O Si O O O O O O Si O Si O O O Si Si Si Si O O Si Si Si O O O Si O O O O O O Si Si Si O O O O O O Hf O O O Hf O Hf O O Hf Hf O Hf O O O O Hf O Hf Hf O O O O O O O O O O O O O O O O Hf O O Hf Hf O Hf O O O O Hf Hf Hf O Hf Hf Hf Hf O O O O O O Hf O O O O Hf Hf O O Hf O O O O Ce O Ce Ce Ta Ce O O Ta O O O O O O Ce O O O Ce O", "tags": "0100001111100111010100100100001000100110110110111110111110110001001100001121112222212221222111221122212121111112122221121212122112112221121121211111111111111111111111111", "positions_angstrom": [[1.488, 1.186, 7.201], [3.395, 1.495, 9.887], [5.208, 3.607, 6.545], [2.001, 6.512, 8.766], [0.108, 1.765, 7.895], [2.524, 10.424, 6.975], [8.684, 2.908, 11.515], [9.101, 9.869, 12.836], [4.425, 7.341, 11.894], [1.63, 0.157, 11.29], [2.904, 5.161, 12.264], [10.142, 4.735, 8.195], [2.964, 9.984, 8.493], [8.886, 9.543, 11.252], [4.444, 9.686, 10.66], [1.023, 0.249, 17.994], [0.076, 7.246, 5.401], [1.72, 7.488, 14.1], [6.92, 10.474, 6.413], [5.881, 9.389, 12.786], [5.449, 0.636, 6.747], [6.545, 5.991, 6.686], [0.384, 3.228, 14.837], [3.738, 6.014, 6.41], [5.057, 3.62, 8.161], [6.715, 3.963, 10.222], [7.717, 6.801, 5.93], [5.443, 2.107, 6.068], [2.614, 6.814, 5.577], [1.752, 9.341, 6.043], [2.176, 7.237, 10.196], [5.653, 4.68, 9.224], [9.348, 0.839, 7.386], [1.266, 7.563, 7.769], [6.65, 8.284, 10.517], [9.539, 5.99, 7.374], [3.376, 6.123, 7.994], [3.077, 9.66, 13.8], [8.24, 4.238, 10.687], [9.103, 8.836, 6.516], [5.393, 8.592, 11.488], [0.531, 1.658, 9.454], [10.342, 3.314, 7.415], [6.868, 0.455, 10.564], [1.688, 4.106, 12.325], [9.23, 7.217, 6.33], [1.832, 1.525, 10.46], [2.451, 1.018, 17.552], [4.544, 5.292, 10.213], [9.134, 4.387, 9.385], [8.435, 2.51, 13.055], [4.172, 0.146, 9.372], [4.329, 5.7, 11.747], [5.35, 0.678, 14.552], [8.405, 5.554, 11.625], [10.38, 7.444, 11.96], [9.723, 6.066, 12.445], [7.96, 9.428, 8.61], [1.762, 2.931, 11.26], [8.319, 8.972, 13.966], [6.523, 4.466, 6.119], [3.907, 4.44, 5.982], [3.986, 0.092, 6.227], [7.635, 9.574, 10.191], [1.427, 7.761, 6.153], [8.323, 10.082, 7.184], [9.148, 9.496, 16.637], [0.312, 4.891, 12.196], [5.176, 6.732, 6.219], [1.083, 5.178, 8.806], [6.45, 5.825, 8.337], [5.37, 0.556, 8.366], [7.244, 0.603, 19.962], [2.054, 7.01, 19.501], [7.13, 3.362, 22.366], [2.982, 0.203, 16.256], [5.256, 8.705, 18.952], [8.82, 4.609, 20.558], [7.13, 7.143, 23.745], [0.135, 5.896, 22.164], [3.63, 3.368, 22.376], [5.381, 4.478, 22.649], [3.628, 7.146, 23.751], [5.567, 4.876, 20.533], [5.38, 9.734, 22.658], [0.13, 3.367, 22.375], [8.88, 0.597, 24.138], [5.971, 2.135, 19.912], [1.879, 0.602, 24.145], [3.63, 1.898, 23.769], [5.38, 0.599, 24.136], [0.172, 6.376, 20.088], [6.118, 6.168, 16.948], [1.76, -0.77, 20.435], [1.88, 8.294, 24.182], [1.88, 3.046, 24.188], [0.506, 1.729, 15.449], [0.845, 2.123, 20.006], [8.876, 3.042, 24.187], [0.133, 8.621, 22.366], [3.622, 0.649, 22.182], [4.528, 5.76, 18.015], [1.878, 5.852, 24.129], [4.504, 3.231, 15.011], [7.128, 0.644, 22.18], [8.814, -0.604, 20.648], [3.341, 3.441, 19.505], [2.19, 2.57, 17.318], [3.698, 8.603, 17.739], [9.616, 1.122, 16.917], [6.722, 7.232, 18.734], [3.618, 5.897, 22.165], [8.538, 8.316, 18.274], [0.132, 7.144, 23.75], [5.382, 8.29, 24.177], [1.88, 9.74, 22.663], [7.13, 8.617, 22.359], [1.388, 8.232, 16.584], [3.924, 1.814, 12.564], [3.628, 8.621, 22.366], [1.88, 8.729, 18.58], [0.13, 1.897, 23.77], [4.12, 1.798, 20.26], [8.881, 5.847, 24.117], [0.084, 0.319, 20.06], [8.88, 4.478, 22.649], [1.88, 4.484, 22.654], [3.734, 5.682, 19.878], [5.435, -0.406, 20.471], [5.383, 3.044, 24.188], [1.672, 3.361, 13.808], [7.208, 4.694, 15.767], [5.378, 5.85, 24.116], [0.132, 0.649, 22.183], [7.13, 1.895, 23.766], [1.652, 4.828, 20.499], [8.978, 0.968, 18.852], [8.879, 8.287, 24.175], [0.238, 4.553, 15.725], [9.114, 4.748, 16.935], [8.882, 9.734, 22.658], [5.993, 8.199, 16.393], [7.128, 5.891, 22.162], [1.257, 3.574, 18.828], [4.995, 5.966, 15.229], [3.515, 0.687, 18.742], [-0.088, 8.394, 19.014], [7.001, 9.786, 18.41], [5.809, 1.083, 12.322], [6.931, 2.941, 13.467], [3.243, 8.283, 15.388], [10.186, 7.919, 15.049], [7.328, 5.616, 20.022], [6.918, 9.989, 15.474], [9.489, 3.19, 14.008], [9.84, 3.007, 17.654], [5.762, 4.383, 14.458], [5.457, 5.053, 12.69], [8.696, 7.056, 20.054], [7.423, 4.881, 18.276], [8.789, 6.841, 16.9], [4.625, 7.436, 20.223], [8.401, 0.867, 13.096], [3.173, 1.382, 14.437], [0.034, 5.283, 18.449], [0.112, 9.71, 13.372], [7.908, 1.266, 15.977], [1.729, 8.586, 11.96], [9.35, 6.254, 14.014]]}, "run_times": ["melt and quench of 2 cells with the learned potential PET-MAD, 64 runs (169 atoms): 2,068 to 5,326 s each on 4 vCPUs (AMD EPYC, Intel Xeon).", "r²SCAN relaxation, 127 runs (169 atoms): 461 to 5,617 s each on 16 vCPUs (AMD EPYC, Intel Xeon).", "HSE06 single point, 4 runs (169 atoms): 771 to 1,297 s each on 16 vCPUs (AMD EPYC, Intel Xeon)."]}